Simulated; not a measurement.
{"formula": "Ba2ScPt7As3", "space_group": "I-4m2", "property": "orbital make-up of the electronic states", "method": {"name": "r²SCAN, with Löwdin's projections of the states", "program": "our DFT code", "known_error": "In our tests on 61 crystals, our DFT code and VASP agreed within 0.05 eV on a centre and 1 point on a share nine times in ten, but another choice of orbitals often changes a share by 10 to 60% of itself, and typically moves a centre by 0.1 eV, or by 0.3 for an early metal's d and 0.7 for a metal's p."}, "notes": ["Our DFT code projects the states on free atoms' orbitals, made orthogonal by Löwdin's method, and our own script averages over energy, so counts and shares are approximate.", "A shell's centre is the mean energy of the middle 80% of its filled states, over all its element's atoms, and its marks are the means around their 10% and 90% points. Its count includes its share of the bonds, so a formally empty shell has one too.", "Energies are from the Fermi level, and states are counted down to −12 eV, or −17 for Ba 5p, Sc 3d, As 4s and As 4p. A shell may have gaps between its marks, so its centre is a mean and needn't be a level. Weight in a distant band can pull a mark far out, and the centre too.", "Densities of states are of both spins, and are converged to about 5%, except beside narrow peaks and in dips. Those at the Fermi level are averaged over about 0.1 eV, so beside a steep edge they take in its tail.", "The rest of the states lies in shells that aren't named, such as most elements' outer s, or in no orbital, as between the atoms. Most metals' empty p shells aren't projected on, so their neighbours' counts and shares take in part of that weight.", "The empty d shell of Ba is projected on for the shares, and not for the counts.", "The d shells of Ba and Sc are wide enough to take in part of the neighbours' states, so their weight in the filled states and at the Fermi level can be too high.", "These states are calculated without spin–orbit coupling, which would split Ba 5p and Pt 5d."], "values": {"filled_shells": {"Ba 5p": {"electrons_per_atom": 6.0, "centre_eV": -12.94, "lower_mark_eV": -13.7, "upper_mark_eV": -10.6}, "Sc 3d": {"electrons_per_atom": 1.7, "centre_eV": -3.15, "lower_mark_eV": -5.6, "upper_mark_eV": -0.8}, "Pt 5d": {"electrons_per_atom": 9.0, "centre_eV": -3.26, "lower_mark_eV": -5.4, "upper_mark_eV": -1.5}, "As 4s": {"electrons_per_atom": 1.7, "centre_eV": -11.66, "lower_mark_eV": -13.7, "upper_mark_eV": -5.3}, "As 4p": {"electrons_per_atom": 3.8, "centre_eV": -4.0, "lower_mark_eV": -6.7, "upper_mark_eV": -0.6}}, "states_at_the_fermi_level_per_eV_per_atom": 0.38, "mean_states_per_eV_per_atom_in_ranges_from_the_fermi_level": {"−1.5 to 0 eV": 0.55, "−0.3 to 0 eV": 0.54, "0 to 0.3 eV": 0.33, "0 to 1.5 eV": 0.31}, "shares_at_the_fermi_level_percent": {"Pt 5d": 53, "As 4p": 24, "Ba 5d": 8, "Sc 3d": 3, "As 4s": 2, "the rest": 11}, "states_at_the_fermi_level_per_eV_per_atom_of_its_element": {"Ba 5d": 0.2, "Sc 3d": 0.13, "Pt 5d": 0.38, "As 4s": 0.027, "As 4p": 0.39}}, "structure": {"cell": {"a": 4.265, "c": 28.361}, "sites": [["Ba", "4e", 0, 0, 0.1636], ["Sc", "2a", 0, 0, 0], ["Pt", "2b", 0, 0, 0.5], ["Pt", "4e", 0, 0, 0.2955], ["Pt", "4f", 0, 0.5, 0.0647], ["Pt", "4f", 0, 0.5, 0.5658], ["As", "2c", 0, 0.5, 0.25], ["As", "4e", 0, 0, 0.3857]], "relaxed_in": "r²SCAN", "starting_structure": "a calculated one, made by putting other elements into a structure from the Materials Project or the Crystallography Open Database and relaxing it with the learned potential PET-OMat"}, "ground_state": {"method": "r²SCAN", "program": "our DFT code", "energy_above_hull_meV_per_atom": 31, "magnetic_order": "none"}, "notes_on_the_results": {"notes": ["Within 1.5 eV of the Fermi level the density of states, per eV and atom and averaged over about 0.1 eV, is highest (0.71) at the lower end of that range. Within 1.5 eV of the Fermi level it is lowest (0.23) at +0.95 eV."]}, "run_times": {"this_property": ["Our DFT code, r²SCAN single point with density of states, 2 runs (13 atoms, 9×9×9 k-mesh, 16×16×16 k-mesh for the density of states): 2.3 to 2.8 min each on 16 vCPUs (AMD EPYC).", "Of these, the runs added for the analysis of the shells (methods run: r²SCAN) used 37 vCPU-minutes.", "Of these, the runs added for the analysis of the Fermi level (methods run: r²SCAN) used 45 vCPU-minutes.", "A calculation may also rest on runs that weren't added for it."]}}